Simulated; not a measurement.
{"material": "amorphous Zr₀.₉Mg₀.₁O₁.₉ on monolayer MoS₂", "family": "amorphous insulators on monolayer channels", "design": {"channel": "MoS2", "host": "Zr", "guest": "Mg", "share": 0.1, "nitrogen": 0}, "what": "one periodic stack of amorphous Zr₀.₉Mg₀.₁O₁.₉ and monolayer MoS₂, with two interfaces", "formula": "Mg4Mo12Zr35H8O78S24", "method": "A stack is periodic, with one perfect trigonal prismatic sheet of 12 formula units between the two faces of a film of the insulator. The film was melted and quenched alone by the learned potential PET-MAD, with every mass set to 25 u, and four hydrogens on each face, which extra anions balance (two H₂O in an oxide). Restraints kept it within 21 Å, the anions apart, and each hydrogen on an anion near its face. That potential, with D3's dispersion, laid the sheet on the film and set the stack's height. Then r²SCAN+rVV10 relaxed its atoms for up to about eight steps at Γ, and r²SCAN at one other k-point lined up the sheet and the film's middle by the potentials at their atoms. The insulator's edges are medians over 6 cells of the glass alone, which PET-MAD quenched and r²SCAN relaxed. They are from PBE0 with 1/ε∞ of exact exchange, in one snapshot of PET-MAD's zero-point and 300 K vibrations. The sheet is cut from the 2H crystal, as r²SCAN+rVV10 relaxes that. Its edges are the free sheet's in HSE06, each moved as spin–orbit coupling moves r²SCAN's. The code is our DFT code, but for the crystal, the spin–orbit shifts and the glass's ε∞, which are VASP's.", "check_against_measurements": {"summary": "This method failed its check, against 20 barriers for holes by photoemission on MoS₂ and WS₂ of one or more layers. A change of insulator was 1.31 eV off (root mean square), where 0.5 was allowed and predicting no change gives 1.28. The values were 1.0 eV off, and the worst, one each of TiO₂ and ZnO, 2.5 eV. Three changes of channel on silica were 0.95 eV off, against 0.57. Six conduction edges by internal photoemission were from 0.4 eV too low to 1.4 eV too high. These figures are from before hydrogen was tethered to the anions in the melt. The channel's gap, which the barrier for electrons subtracts, is unchecked, as are the density, the permittivity and the bonds.", "properties": {}}, "caveats": ["The barriers rest on the dipoles of the film's faces, which the potential and the assumed amount of hydrogen set, and the standard errors leave that out. The potential feels no long-range field, and nothing keeps a film unpolarised. So a stack's barriers are for the film's middle, between faces whose own can differ by 2 eV. An insulator that is grown on a sheet may meet it quite differently, and its screening of the sheet's gap isn't included.", "A stack has a gap if r²SCAN gives it over 0.3 eV at its one k-point. The others are averaged in, and the mean is unsound if they are the majority.", "By our own rule, a cell is partly crystallised if its cations' strongest Bragg peak is over half a perfect crystal's. Glassy ones have 0.15 to 0.4 of it, and some lie between.", "The hybrid's gaps of these glasses can miss those of real films by about 2 eV either way. Silica's is 9.9 eV against a measured 8.9 (Afanas'ev and Stesmans, 2000).", "The quick quench leaves defects in some films, such as molecules of water, or silicon with under four anions."], "against_photoemission": "This very pair wasn't compared. In the check's ZrO₂ on monolayer MoS₂, the barrier for holes is 1.51 eV below one group's measured value. In the check's ZrO₂ on multilayer MoS₂, the barrier for holes is 0.23 eV above one group's measured value. Those two groups' measurements conflict by about 1.7 eV, once the calculated change with thickness is allowed for. This design may miss by another amount.", "this_stack": {"electron_barrier_ev": 2.095, "hole_barrier_ev": 1.336, "r2scan_gap_at_one_k_point_ev": 2.087}, "mean_of_all_stacks": {"electron_barrier_ev": 2.022, "hole_barrier_ev": 1.409, "percent_with_a_gap": 100.0}, "partly_crystallised": false, "strongest_bragg_peak_of_the_cations": 0.218, "closest_pair_across_without_hydrogen": {"atoms": "S–O", "angstrom": 2.82}, "hydrogens_on_no_anion": 0, "oxygens_with_two_or_more_hydrogens": 0, "quench_ps": 13.8, "structure_from_learned_potential": {"lattice_angstrom": [[11.0, 0.0, 0.0], [-5.5, 9.526, 0.0], [0.0, 0.0, 24.428]], "sites_fractional": [["Mo", 0.1549, 0.6531, 0.0598], ["S", 0.8209, 0.3187, 0.9971], ["S", 0.8202, 0.3201, 0.1246], ["Mo", 0.3213, 0.9891, 0.0598], ["S", 0.9873, 0.6528, 0.9962], ["S", 0.9885, 0.6533, 0.1224], ["Mo", 0.1543, 0.155, 0.0615], ["S", 0.8189, 0.8192, 0.9975], ["S", 0.8202, 0.8159, 0.1239], ["Mo", 0.3199, 0.4862, 0.0619], ["S", 0.987, 0.1531, 0.998], ["S", 0.9875, 0.1544, 0.1252], ["Mo", 0.4875, 0.821, 0.0612], ["S", 0.1546, 0.4852, 0.9973], ["S", 0.153, 0.4875, 0.1247], ["Mo", 0.4871, 0.3204, 0.0609], ["S", 0.1537, 0.99, 0.9975], ["S", 0.154, 0.9873, 0.1239], ["Mo", 0.6526, 0.6516, 0.0612], ["S", 0.3204, 0.3212, 0.9979], ["S", 0.3211, 0.3205, 0.1253], ["Mo", 0.8205, 0.9862, 0.0619], ["S", 0.4863, 0.6527, 0.9982], ["S", 0.486, 0.654, 0.1259], ["Mo", 0.6541, 0.1538, 0.0611], ["S", 0.3222, 0.821, 0.9964], ["S", 0.3203, 0.8236, 0.1228], ["Mo", 0.8198, 0.4852, 0.06], ["S", 0.4891, 0.1556, 0.997], ["S", 0.4868, 0.1538, 0.1245], ["Mo", 0.9872, 0.8198, 0.0601], ["S", 0.653, 0.4871, 0.997], ["S", 0.6542, 0.4861, 0.1242], ["Mo", 0.9872, 0.32, 0.0612], ["S", 0.6547, 0.987, 0.9978], ["S", 0.6533, 0.9874, 0.1254], ["O", 0.3458, 0.7922, 0.5444], ["O", 0.5792, 0.0934, 0.5613], ["O", 0.7809, 0.5269, 0.5967], ["Zr", 0.5347, 0.9417, 0.4991], ["O", 0.5744, 0.5022, 0.4783], ["O", 0.0953, 0.5612, 0.3241], ["Zr", 0.9293, 0.6559, 0.66], ["Zr", 0.9464, 0.8066, 0.3968], ["O", 0.1678, 0.8957, 0.4005], ["O", 0.8761, 0.8218, 0.813], ["O", 0.9264, 0.2782, 0.5982], ["Zr", 0.4143, 0.1228, 0.3075], ["O", 0.2293, 0.9877, 0.7778], ["O", 0.0039, 0.804, 0.5947], ["O", 0.8537, 0.6151, 0.4365], ["O", 0.5674, 0.2367, 0.6683], ["Mg", 0.3363, 0.5837, 0.4009], ["Zr", 0.7577, 0.3845, 0.2932], ["Zr", 0.0749, 0.3775, 0.3201], ["Zr", 0.6506, 0.7793, 0.6035], ["O", 0.3778, 0.9629, 0.4612], ["O", 0.8967, 0.0129, 0.7164], ["Zr", 0.2009, 0.6052, 0.5034], ["O", 0.2874, 0.4664, 0.2809], ["Zr", 0.3809, 0.3809, 0.3375], ["O", 0.0548, 0.3883, 0.468], ["O", 0.1013, 0.3156, 0.6743], ["O", 0.4951, 0.2361, 0.4599], ["O", 0.7499, 0.1505, 0.6778], ["O", 0.3317, 0.0056, 0.6371], ["Zr", 0.0775, 0.5029, 0.7622], ["O", 0.7621, 0.3895, 0.5005], ["Mg", 0.5712, 0.2625, 0.5349], ["Zr", 0.073, 0.2171, 0.4405], ["O", 0.5756, 0.3837, 0.346], ["Zr", 0.8736, 0.0695, 0.285], ["O", 0.7179, 0.5444, 0.2539], ["O", 0.2825, 0.9124, 0.3035], ["O", 0.8546, 0.9498, 0.2252], ["O", 0.2418, 0.4835, 0.5692], ["Zr", 0.6552, 0.4129, 0.4276], ["O", 0.5591, 0.2247, 0.7728], ["O", 0.0903, 0.2033, 0.2836], ["Zr", 0.2079, 0.8502, 0.5778], ["O", 0.2107, 0.0234, 0.5349], ["O", 0.4711, 0.5005, 0.6925], ["O", 0.9518, 0.1372, 0.5081], ["O", 0.6091, 0.7218, 0.2723], ["Zr", 0.6286, 0.7936, 0.3549], ["O", 0.7431, 0.7088, 0.66], ["Zr", 0.5964, 0.4632, 0.6424], ["O", 0.0093, 0.5036, 0.5508], ["O", 0.612, 0.8244, 0.5255], ["Zr", 0.3365, 0.8602, 0.3857], ["O", 0.3754, 0.5808, 0.4782], ["Zr", 0.888, 0.2924, 0.5191], ["O", 0.9624, 0.4778, 0.6893], ["O", 0.0282, 0.6276, 0.7969], ["Zr", 0.433, 0.7594, 0.7221], ["O", 0.5515, 0.8875, 0.417], ["O", 0.5971, 0.2196, 0.2643], ["O", 0.6856, 0.9922, 0.3235], ["O", 0.2552, 0.565, 0.6987], ["Zr", 0.2789, 0.3773, 0.7149], ["O", 0.7681, 0.3324, 0.3754], ["Zr", 0.3912, 0.442, 0.5263], ["O", 0.3617, 0.2622, 0.2627], ["O", 0.4524, 0.9537, 0.719], ["Mg", 0.281, 0.1496, 0.611], ["O", 0.1325, 0.6839, 0.6326], ["O", 0.4068, 0.7424, 0.3338], ["O", 0.9338, 0.5177, 0.2403], ["Zr", 0.1002, 0.4763, 0.6249], ["Zr", 0.2786, 0.0803, 0.4513], ["O", 0.4949, 0.5742, 0.3699], ["Zr", 0.3987, 0.6649, 0.26], ["O", 0.2948, 0.6861, 0.7896], ["O", 0.8375, 0.774, 0.5195], ["Zr", 0.9358, 0.1249, 0.6487], ["O", 0.0201, 0.8045, 0.2255], ["O", 0.8774, 0.2693, 0.284], ["O", 0.0988, 0.7326, 0.5071], ["O", 0.3097, 0.1802, 0.3674], ["O", 0.2962, 0.2108, 0.6939], ["Zr", 0.7568, 0.3187, 0.7214], ["O", 0.505, 0.0752, 0.3665], ["O", 0.8695, 0.8989, 0.3275], ["Zr", 0.891, 0.6165, 0.5235], ["Zr", 0.7098, 0.1265, 0.3872], ["O", 0.7197, 0.1304, 0.4687], ["O", 0.0892, 0.1114, 0.6056], ["Mg", 0.6564, 0.7056, 0.4806], ["O", 0.8915, 0.3345, 0.7794], ["O", 0.1265, 0.8406, 0.8826], ["O", 0.9338, 0.1839, 0.3751], ["O", 0.5322, 0.8419, 0.6438], ["O", 0.7504, 0.7891, 0.4137], ["O", 0.2366, 0.6762, 0.425], ["O", 0.2613, 0.266, 0.4781], ["O", 0.5449, 0.5762, 0.5821], ["O", 0.4517, 0.3129, 0.5806], ["O", 0.5987, 0.7726, 0.7517], ["O", 0.8279, 0.9643, 0.5951], ["Zr", 0.0526, 0.8171, 0.8075], ["O", 0.942, 0.7126, 0.325], ["Zr", 0.1088, 0.7188, 0.2713], ["O", 0.1836, 0.3805, 0.7895], ["Zr", 0.8026, 0.8191, 0.7392], ["O", 0.2611, 0.7057, 0.2287], ["Zr", 0.5587, 0.0504, 0.6427], ["Zr", 0.9899, 0.9785, 0.5404], ["O", 0.9769, 0.7881, 0.7208], ["O", 0.2123, 0.3802, 0.3812], ["O", 0.0477, 0.0109, 0.4478], ["O", 0.7427, 0.4928, 0.7038], ["Zr", 0.3727, 0.0893, 0.7257], ["Zr", 0.8455, 0.7737, 0.2595], ["H", 0.6222, 0.5234, 0.2568], ["H", 0.9025, 0.5299, 0.2048], ["H", 0.1629, 0.2089, 0.2595], ["H", 0.3959, 0.2982, 0.2265], ["H", 0.2979, 0.7345, 0.8227], ["H", 0.1603, 0.9051, 0.9126], ["H", 0.1119, 0.2922, 0.8044], ["H", 0.5613, 0.2095, 0.8115]]}, "structure_after_r2scan": {"lattice_angstrom": [[11.0, 0.0, 0.0], [-5.5, 9.526, 0.0], [0.0, 0.0, 24.428]], "sites_fractional": [["Mo", 0.0843, 0.6386, 0.0611], ["S", 0.7502, 0.3035, 0.9976], ["S", 0.7505, 0.3057, 0.1256], ["Mo", 0.2497, 0.972, 0.0605], ["S", 0.9176, 0.6383, 0.9968], ["S", 0.9154, 0.637, 0.1236], ["Mo", 0.0833, 0.1389, 0.0618], ["S", 0.7497, 0.8052, 0.9978], ["S", 0.7501, 0.8015, 0.1253], ["Mo", 0.2503, 0.4717, 0.0627], ["S", 0.9158, 0.1377, 0.9982], ["S", 0.9177, 0.14, 0.126], ["Mo", 0.417, 0.8057, 0.0631], ["S", 0.0849, 0.4715, 0.9979], ["S", 0.0834, 0.4723, 0.126], ["Mo", 0.4167, 0.3047, 0.0615], ["S", 0.0828, 0.9732, 0.9971], ["S", 0.0839, 0.9725, 0.1247], ["Mo", 0.5839, 0.6372, 0.0616], ["S", 0.2501, 0.306, 0.9981], ["S", 0.2503, 0.3041, 0.1261], ["Mo", 0.7505, 0.9711, 0.0628], ["S", 0.4165, 0.6389, 0.999], ["S", 0.419, 0.6383, 0.127], ["Mo", 0.5839, 0.138, 0.0621], ["S", 0.2524, 0.8049, 0.9976], ["S", 0.2484, 0.8075, 0.1247], ["Mo", 0.7496, 0.4706, 0.0607], ["S", 0.4182, 0.1387, 0.9974], ["S", 0.4159, 0.1374, 0.1254], ["Mo", 0.9172, 0.8052, 0.061], ["S", 0.5828, 0.4711, 0.9971], ["S", 0.5835, 0.47, 0.1255], ["Mo", 0.9173, 0.3055, 0.0618], ["S", 0.5838, 0.9706, 0.9988], ["S", 0.5844, 0.9724, 0.127], ["O", 0.3651, 0.7954, 0.5442], ["O", 0.5991, 0.0971, 0.561], ["O", 0.7993, 0.5306, 0.5965], ["Zr", 0.5549, 0.9446, 0.499], ["O", 0.5939, 0.5055, 0.4779], ["O", 0.1182, 0.5671, 0.323], ["Zr", 0.9478, 0.6599, 0.6595], ["Zr", 0.9673, 0.8115, 0.3968], ["O", 0.1878, 0.8999, 0.4014], ["O", 0.8935, 0.8231, 0.8131], ["O", 0.9455, 0.2811, 0.5985], ["Zr", 0.433, 0.1253, 0.3077], ["O", 0.2493, 0.9909, 0.7781], ["O", 0.0244, 0.8092, 0.5951], ["O", 0.8727, 0.6186, 0.4361], ["O", 0.5873, 0.2407, 0.6678], ["Mg", 0.3568, 0.5871, 0.401], ["Zr", 0.7754, 0.3851, 0.2922], ["Zr", 0.0951, 0.382, 0.3201], ["Zr", 0.67, 0.7822, 0.6038], ["O", 0.3987, 0.9672, 0.4612], ["O", 0.9123, 0.0137, 0.7163], ["Zr", 0.2209, 0.6083, 0.5036], ["O", 0.3075, 0.4709, 0.2811], ["Zr", 0.4014, 0.3846, 0.3371], ["O", 0.0742, 0.3915, 0.468], ["O", 0.1212, 0.3178, 0.6742], ["O", 0.5148, 0.24, 0.4592], ["O", 0.7689, 0.1539, 0.6776], ["O", 0.3518, 0.0095, 0.6371], ["Zr", 0.0954, 0.5083, 0.7633], ["O", 0.7817, 0.393, 0.5002], ["Mg", 0.5901, 0.2654, 0.5345], ["Zr", 0.0932, 0.2204, 0.4402], ["O", 0.5954, 0.3856, 0.3455], ["Zr", 0.8953, 0.0733, 0.2848], ["O", 0.7367, 0.5476, 0.2525], ["O", 0.2997, 0.9139, 0.3042], ["O", 0.8807, 0.9537, 0.2249], ["O", 0.2607, 0.4854, 0.5697], ["Zr", 0.6755, 0.4167, 0.4272], ["O", 0.5788, 0.2281, 0.7724], ["O", 0.1119, 0.2093, 0.2827], ["Zr", 0.2274, 0.8536, 0.5779], ["O", 0.2306, 0.0267, 0.5349], ["O", 0.4884, 0.5062, 0.6904], ["O", 0.9722, 0.1416, 0.5082], ["O", 0.6296, 0.7254, 0.2717], ["Zr", 0.6495, 0.798, 0.3549], ["O", 0.7638, 0.7129, 0.6601], ["Zr", 0.6143, 0.465, 0.6424], ["O", 0.0283, 0.5061, 0.5511], ["O", 0.6332, 0.8288, 0.5258], ["Zr", 0.3556, 0.8631, 0.3859], ["O", 0.3953, 0.5845, 0.4784], ["Zr", 0.908, 0.2957, 0.5192], ["O", 0.981, 0.482, 0.6895], ["O", 0.0427, 0.6283, 0.8007], ["Zr", 0.4508, 0.7623, 0.721], ["O", 0.5729, 0.8911, 0.417], ["O", 0.6143, 0.2221, 0.263], ["O", 0.7068, 0.9962, 0.3229], ["O", 0.272, 0.5671, 0.6992], ["Zr", 0.2982, 0.3819, 0.7153], ["O", 0.7885, 0.3356, 0.3745], ["Zr", 0.4111, 0.4455, 0.5265], ["O", 0.3871, 0.2707, 0.2623], ["O", 0.4724, 0.9576, 0.7188], ["Mg", 0.3003, 0.1533, 0.6111], ["O", 0.1528, 0.6878, 0.6326], ["O", 0.4282, 0.7471, 0.334], ["O", 0.951, 0.5203, 0.2399], ["Zr", 0.1192, 0.4795, 0.6252], ["Zr", 0.2986, 0.0841, 0.4518], ["O", 0.5151, 0.5776, 0.3695], ["Zr", 0.4189, 0.6693, 0.2602], ["O", 0.3117, 0.6941, 0.7885], ["O", 0.8573, 0.7768, 0.5196], ["Zr", 0.9544, 0.1281, 0.6489], ["O", 0.0355, 0.8002, 0.2232], ["O", 0.8984, 0.2739, 0.2837], ["O", 0.1179, 0.7349, 0.5074], ["O", 0.3289, 0.1836, 0.3669], ["O", 0.3173, 0.216, 0.6942], ["Zr", 0.7758, 0.3224, 0.7211], ["O", 0.5247, 0.0783, 0.3662], ["O", 0.8891, 0.903, 0.3275], ["Zr", 0.91, 0.6187, 0.5232], ["Zr", 0.7298, 0.13, 0.3869], ["O", 0.7392, 0.134, 0.4683], ["O", 0.1086, 0.1149, 0.6056], ["Mg", 0.6763, 0.7093, 0.4806], ["O", 0.9103, 0.3395, 0.7794], ["O", 0.1542, 0.8627, 0.8828], ["O", 0.954, 0.1882, 0.3747], ["O", 0.5505, 0.8449, 0.6433], ["O", 0.7704, 0.7931, 0.4137], ["O", 0.2572, 0.6801, 0.4252], ["O", 0.281, 0.2696, 0.478], ["O", 0.5659, 0.5801, 0.5815], ["O", 0.4709, 0.3161, 0.5802], ["O", 0.6154, 0.7746, 0.7517], ["O", 0.8477, 0.9675, 0.5951], ["Zr", 0.0703, 0.8197, 0.8071], ["O", 0.9645, 0.7194, 0.3243], ["Zr", 0.1301, 0.7226, 0.2701], ["O", 0.2033, 0.3879, 0.7899], ["Zr", 0.8185, 0.8201, 0.7393], ["O", 0.2853, 0.7144, 0.2278], ["Zr", 0.5782, 0.0539, 0.6424], ["Zr", 0.0087, 0.9818, 0.5407], ["O", 0.9961, 0.7904, 0.7212], ["O", 0.232, 0.3841, 0.3811], ["O", 0.0666, 0.0147, 0.4477], ["O", 0.7605, 0.4966, 0.7038], ["Zr", 0.3919, 0.0924, 0.7255], ["Zr", 0.8658, 0.7767, 0.2597], ["H", 0.6427, 0.5322, 0.2565], ["H", 0.9143, 0.5425, 0.2078], ["H", 0.1815, 0.2194, 0.256], ["H", 0.4392, 0.308, 0.2289], ["H", 0.3184, 0.7448, 0.8215], ["H", 0.2289, 0.952, 0.895], ["H", 0.1374, 0.3018, 0.808], ["H", 0.5832, 0.2168, 0.8113]]}, "definitions": "The barrier for holes is the channel's valence edge less the insulator's, and that for electrons is the insulator's conduction edge less the channel's. By our own rule, the glass's valence edge passes over one filled level for every 20 anions, which in oxides usually puts it 0.2 to 0.7 eV under the highest, and with nitrogen can put it further. Its conduction edge passes over up to as many empty levels that are spread over fewer than ten atoms.", "run_times": ["r²SCAN and HSE06 on the channel in our DFT code, 2 runs (3 to 12 atoms): 8 to 30 s each on 16 vCPUs (AMD EPYC, Intel Xeon).", "melt, quench and vibrations of the glass with PET-MAD, 6 runs (104 atoms): 2,527 to 2,628 s each on 4 vCPUs (AMD EPYC).", "r²SCAN relaxation of the glass in our DFT code, 6 runs (104 atoms): 164 to 568 s each on 16 vCPUs (AMD EPYC).", "levels of the glass in our DFT code, once with HSE06 and twice with dielectric-dependent PBE0, 6 runs (104 atoms): 197 to 679 s each on 16 vCPUs (AMD EPYC, Intel Xeon).", "melt and quench of the film with PET-MAD, 16 runs (125 atoms): 1,475 to 3,517 s each on 4 vCPUs (AMD EPYC).", "relaxation of the sheet on the film with PET-MAD and D3, 16 runs (161 atoms): 392 to 826 s each on 4 vCPUs (AMD EPYC).", "r²SCAN+rVV10 relaxation of the stack in our DFT code, 16 runs (161 atoms): 52 to 155 s each on 16 vCPUs (AMD EPYC, Intel Xeon)."]}